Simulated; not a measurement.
{"formula": "LaCuSb", "space_group": "P-6m2", "property": "Bader charges", "method": {"name": "r²SCAN, with Bader's analysis of the density", "program": "our DFT code", "known_error": "In our tests on over 100 crystals, our DFT code's and VASP's mean charges of an element differed by 0.01 e in the median, and by about 0.3 e at most, in perchlorates, where our DFT code's match a calculation with all the electrons."}, "notes": ["A Bader charge is not an oxidation state: in a salt it's usually smaller, and in an alloy it also counts how the atoms share the space.", "Our own script averages the atoms' charges, and gives any maximum of the density on a bond between two like atoms of a non-metal or metalloid to those atoms.", "Electrons between the atoms, as in an electride, count as an atom's unless the density has a maximum there.", "The values leave out spin–orbit coupling."], "caution": "The crystal's structure or ground state is in some doubt; see the notes after the results.", "structure": {"cell": {"a": 4.41, "c": 4.434}, "sites": [["La", "1a", 0, 0, 0], ["Cu", "1d", "1/3", "2/3", 0.5], ["Sb", "1f", "2/3", "1/3", 0.5]], "relaxed_in": "r²SCAN", "starting_structure": "a calculated one from the Alexandria database"}, "values": {"mean_charges_e": {"La": 1.51, "Cu": -0.5, "Sb": -1.01}, "mean_basin_volumes_Å3": {"La": 24.0, "Cu": 19.5, "Sb": 31.2}}, "ground_state": {"method": "r²SCAN", "program": "our DFT code", "energy_above_hull_meV_per_atom": 124, "magnetic_order": "none"}, "notes_on_the_results": {"notes": ["The remaining notes are on the crystal's structure and ground state.", "Another structure of this formula, one built by analogy with a form of LaAuSb, in space group P6_3/mmc, lies 31 meV per atom below the crystal."]}, "run_times": {"this_property": ["Our DFT code, r²SCAN single point with Bader charges (3 atoms, 15×15×15 k-mesh): 50 s on 4 vCPUs (Intel Xeon)."]}}